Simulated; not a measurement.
{"material": "Fm-3m Co(100) on Fm-3m NbN(100)", "family": "joints between two conductors", "design": {"substrate": "NbN", "film": "Co Fm-3m", "fit": 1}, "method": "One abrupt interface between two stoichiometric slabs in vacuum, at 0 K, with the film strained to the substrate. Indices are on the axes of each space group's standard setting. Each crystal was relaxed beforehand in r²SCAN+rVV10 in VASP. The learned potential PET-MAD ranked its faces and endings, and with D3 chose the arrangement, and but for magnetic metals and some other magnets set the film's thinning and inner displacements and each slab's far face, which DFT holds as they are. r²SCAN+rVV10 in our DFT code (PAW, 480 eV, dipole correction) relaxed up to 6 Å on each side of the interface, and the same atoms of each slab alone, for up to three pairs of endings. The values are those of the pair with the highest work of separation less the cost of its two cuts, which is the potential's less what the bare slabs gain in DFT.", "check_against_measurements": {"summary": "The works were compared with published values for 30 pairs. The 6 pairs of solid elements, whose values rest on estimated surface energies, were 0.27 J/m² off (root mean square), but the 24 of a metal on a carbide, nitride or boride, mostly measured as liquid drops and then raised by 28% (the median by which the solid metals' calculated surface energies exceed their liquids' measured surface tensions), were 1.3 J/m² too high on average, and their differences hardly beat predicting none (1.15 against 1.26 J/m²). The work functions of 41 faces, nearly all of elements, were 0.31 eV off, and 0.11 eV too low on average. Works between other compounds, and the distance, are unchecked. About a fifth of the library was added after this comparison: most of its magnets, ordered alloys and semimetals, every crystal of over 24 atoms, and those with Pr, Nd or a noble gas.", "properties": {"work of separation": {"bar": "missed, with an error in a change of 1.18 J/m², against a bar of 0.45 and 1.44 for predicting no change", "least_change_taken_as_resolved": "1.45 J/m²"}, "contact potential": {"bar": "missed, with an error in a change of 0.41 eV, against a bar of 0.30 and 0.82 for predicting no change", "least_change_taken_as_resolved": "0.45 eV"}}}, "warnings": ["Nothing tests how far the two crystals would react in time, or whether this interface could be grown. Other faces, endings or oxygen contents can give very different values."], "substrate": {"formula": "NbN", "space_group": "Fm-3m", "lattice_lengths_A": [4.404, 4.404, 4.404], "face": "(100)", "cells_in_the_ending": 1, "outer_planes_before_relaxing": "NbN, NbN at 2.2 Å", "on_the_relaxed_bare_face": "each element's outermost atom lies at a depth of 0.0 Å for N and 0.3 Å for Nb", "bare_work_function_eV": 2.91}, "film": {"formula": "Co", "space_group": "Fm-3m", "lattice_lengths_A": [3.502, 3.502, 3.502], "face": "(100)", "cells_in_the_ending": 1, "outer_planes_before_relaxing": "Co, Co at 1.8 Å", "note": "The lattice lengths are the unstrained crystal's, and the bare levels the strained film's.", "bare_work_function_eV": 4.44}, "fit": "8 cells of Co(100) on 5 of NbN(100), with [010] along [01-3], in 48.5 Å² and 116 atoms; the film is strained by −0.6% and −0.6% in the plane and +0.6% along its normal", "values": {"work_of_separation_J_per_m2": 2.65, "shortest_distance_across_A": 2.1, "contact_potential_eV": 1.53}, "standard_errors": {}, "definitions": {"work_of_separation_J_per_m2": "The energy to part the interface into two relaxed slabs, with the film still strained.", "shortest_distance_across_A": "The shortest distance between an atom of the substrate and one of the film.", "contact_potential_eV": "The film's work function less the substrate's, on the bare faces that join."}, "search": ["the learned potential PET-MAD, with D3's dispersion, relaxed 32 placings, and has a work of separation of 3.33 J/m² for this one", "NbN ends, before relaxing and in one cell of its face, in NbN, NbN at 2.2 Å", "the potential has no spin, and was given Ni in place of Co", "in the search, ferromagnetic Co kept its bulk's structure throughout"], "other_endings": [], "bonding": "shortest distance across 2.10 Å (Co–N, the film's atom first); contacts within 1.17 times their covalent radii and 0.7 Å of both atoms' shortest: Co–N 8.2 per nm² at 2.10–2.14 Å, Co–Nb 24.7 per nm² at 2.38–2.72 Å", "structure": {"cell_A": [[3.114, 6.229, 0.0], [-6.229, 3.114, 0.0], [0.0, 0.0, 38.4]], "symbols": "Nb N Nb N Nb N Nb N Nb N Nb N Nb N Nb N Nb N Nb N Nb N Nb N Nb N Nb N Nb N Nb N Nb N Nb N Nb N Nb N Nb N Nb N Nb N Nb N Nb N Nb N Nb N Nb N Nb N Nb N Co Co Co Co Co Co Co Co Co Co Co Co Co Co Co Co Co Co Co Co Co Co Co Co Co Co Co Co Co Co Co Co Co Co Co Co Co Co Co Co Co Co Co Co Co Co Co Co Co Co Co Co Co Co Co Co", "substrate_atoms": 60, "positions_from_the_learned_potential_A": [[-1.55, 4.67, 7.42], [-3.11, 3.12, 7.14], [-3.11, 3.12, 9.34], [-1.56, 4.67, 9.53], [-1.56, 4.67, 11.69], [-3.11, 3.11, 11.69], [-3.21, 3.17, 14.01], [-1.61, 4.69, 13.77], [-1.54, 4.7, 16.01], [-3.07, 3.12, 16.26], [-3.2, 3.22, 18.54], [-1.55, 4.68, 18.11], [-1.55, 7.79, 7.42], [-3.11, 6.23, 7.14], [-3.11, 6.23, 9.34], [-1.56, 7.79, 9.53], [-1.56, 7.79, 11.69], [-3.11, 6.23, 11.69], [-3.16, 6.22, 14.03], [-1.56, 7.73, 13.8], [-1.53, 7.83, 16.03], [-3.11, 6.26, 16.26], [-3.02, 6.34, 18.55], [-1.53, 7.82, 18.21], [-4.67, 4.67, 7.42], [-6.22, 3.12, 7.14], [-6.23, 3.12, 9.34], [-4.67, 4.67, 9.53], [-4.67, 4.67, 11.69], [-6.23, 3.11, 11.69], [-6.16, 3.14, 14.04], [-4.73, 4.75, 13.79], [-4.66, 4.66, 16.03], [0.0, 0.01, 16.3], [-0.0, 0.02, 18.66], [-4.68, 4.71, 18.2], [1.56, 4.67, 7.42], [0.01, 3.12, 7.14], [0.0, 3.12, 9.34], [1.56, 4.67, 9.53], [1.56, 4.67, 11.69], [0.0, 3.11, 11.69], [0.05, 3.26, 13.99], [1.65, 4.75, 13.79], [1.54, 4.7, 16.03], [-0.01, 3.09, 16.23], [-0.09, 3.03, 18.54], [1.57, 4.66, 18.21], [-1.55, 1.56, 7.42], [0.01, 6.23, 7.14], [0.0, 6.23, 9.34], [-1.56, 1.56, 9.53], [-1.56, 1.56, 11.69], [0.0, 6.23, 11.69], [0.02, 6.19, 14.03], [-1.54, 1.62, 13.81], [-1.58, 1.51, 16.03], [-0.02, 6.24, 16.28], [0.09, 6.14, 18.56], [-1.58, 1.55, 18.21], [-4.7, 2.36, 31.26], [-3.14, 1.58, 29.5], [-4.7, 2.36, 27.73], [-3.14, 1.58, 25.97], [-4.7, 2.36, 24.21], [-3.14, 1.58, 22.45], [-4.7, 2.36, 20.68], [-3.14, 5.47, 31.26], [-1.58, 4.69, 29.5], [-3.14, 5.47, 27.73], [-1.58, 4.69, 25.97], [-3.14, 5.47, 24.21], [-1.58, 4.69, 22.45], [-3.14, 5.47, 20.68], [-0.81, 6.25, 31.26], [0.75, 5.47, 29.5], [-0.81, 6.25, 27.73], [0.75, 5.47, 25.97], [-0.81, 6.25, 24.21], [0.75, 5.47, 22.45], [-0.81, 6.25, 20.68], [-1.58, 0.8, 31.26], [-0.03, 0.02, 29.5], [-1.58, 0.8, 27.73], [-0.03, 0.02, 25.97], [-1.58, 0.8, 24.21], [-0.03, 0.02, 22.45], [-1.58, 0.8, 20.68], [-2.36, 3.14, 31.26], [-0.81, 2.36, 29.5], [-2.36, 3.14, 27.73], [-0.81, 2.36, 25.97], [-2.36, 3.14, 24.21], [-0.81, 2.36, 22.45], [-2.36, 3.14, 20.68], [-0.03, 3.91, 31.26], [1.53, 3.14, 29.5], [-0.03, 3.91, 27.73], [1.53, 3.14, 25.97], [-0.03, 3.91, 24.21], [1.53, 3.14, 22.45], [-0.03, 3.91, 20.68], [2.31, 4.69, 31.26], [-2.36, 7.03, 29.5], [2.31, 4.69, 27.73], [-2.36, 7.03, 25.97], [2.31, 4.69, 24.21], [-2.36, 7.03, 22.45], [2.31, 4.69, 20.68], [0.75, 1.58, 31.26], [-3.92, 3.91, 29.5], [0.75, 1.58, 27.73], [-3.92, 3.91, 25.97], [0.75, 1.58, 24.21], [-3.92, 3.91, 22.45], [0.75, 1.58, 20.68]], "relaxed_positions_A": [[-1.55, 4.67, 7.42], [-3.11, 3.12, 7.14], [-3.11, 3.12, 9.34], [-1.56, 4.67, 9.53], [-1.56, 4.67, 11.69], [-3.11, 3.11, 11.69], [-3.29, 3.09, 13.95], [-1.73, 4.62, 13.77], [-1.52, 4.72, 15.99], [-3.08, 3.12, 16.23], [-3.1, 3.17, 18.53], [-1.53, 4.67, 18.11], [-1.55, 7.79, 7.42], [-3.11, 6.23, 7.14], [-3.11, 6.23, 9.34], [-1.56, 7.79, 9.53], [-1.56, 7.79, 11.69], [-3.11, 6.23, 11.69], [-3.12, 6.2, 14.14], [-1.51, 7.59, 13.79], [-1.58, 7.83, 16.0], [-3.1, 6.24, 16.33], [-3.03, 6.23, 18.56], [-1.53, 7.82, 18.26], [-4.67, 4.67, 7.42], [-6.22, 3.12, 7.14], [-6.23, 3.12, 9.34], [-4.67, 4.67, 9.53], [-4.67, 4.67, 11.69], [-6.23, 3.11, 11.69], [-6.02, 3.09, 13.88], [-4.71, 4.82, 13.82], [-4.61, 4.65, 16.02], [-0.03, 0.02, 16.19], [0.0, 0.0, 18.46], [-4.68, 4.68, 18.27], [1.56, 4.67, 7.42], [0.01, 3.12, 7.14], [0.0, 3.12, 9.34], [1.56, 4.67, 9.53], [1.56, 4.67, 11.69], [0.0, 3.11, 11.69], [0.01, 3.3, 13.9], [1.74, 4.7, 13.81], [1.54, 4.61, 16.01], [-0.01, 3.07, 16.18], [-0.04, 3.11, 18.52], [1.57, 4.66, 18.27], [-1.55, 1.56, 7.42], [0.01, 6.23, 7.14], [0.0, 6.23, 9.34], [-1.56, 1.56, 9.53], [-1.56, 1.56, 11.69], [0.0, 6.23, 11.69], [0.0, 6.03, 13.92], [-1.55, 1.55, 13.87], [-1.6, 1.59, 15.99], [0.01, 6.26, 16.19], [0.0, 6.16, 18.53], [-1.57, 1.54, 18.28], [-4.68, 2.34, 31.24], [-3.12, 1.56, 29.48], [-4.68, 2.34, 27.72], [-3.12, 1.56, 25.95], [-4.68, 2.36, 24.19], [-3.12, 1.56, 22.4], [-4.71, 1.97, 20.37], [-3.12, 5.46, 31.24], [-1.56, 4.68, 29.48], [-3.12, 5.46, 27.72], [-1.56, 4.68, 25.95], [-3.13, 5.47, 24.18], [-1.56, 4.67, 22.57], [-2.95, 5.62, 20.86], [-0.78, 6.23, 31.24], [0.77, 5.46, 29.48], [-0.78, 6.23, 27.72], [0.77, 5.46, 25.95], [-0.77, 6.25, 24.19], [0.86, 5.47, 22.46], [-0.61, 6.07, 20.83], [-1.56, 0.78, 31.24], [-0.0, 0.01, 29.48], [-1.56, 0.78, 27.72], [-0.0, 0.01, 25.95], [-1.55, 0.77, 24.18], [-0.01, 0.01, 22.07], [-1.51, 1.17, 20.35], [-2.34, 3.12, 31.24], [-0.78, 2.34, 29.48], [-2.34, 3.12, 27.72], [-0.78, 2.34, 25.95], [-2.35, 3.1, 24.19], [-0.77, 2.25, 22.46], [-2.51, 3.29, 20.84], [-0.0, 3.9, 31.24], [1.55, 3.12, 29.48], [-0.0, 3.9, 27.72], [1.55, 3.12, 25.95], [0.01, 3.89, 24.19], [1.55, 3.12, 22.4], [-0.18, 3.72, 20.83], [2.33, 4.68, 31.24], [-2.34, 7.01, 29.48], [2.33, 4.68, 27.72], [-2.34, 7.01, 25.95], [2.34, 4.69, 24.18], [-2.35, 7.11, 22.46], [1.96, 4.72, 20.36], [0.77, 1.56, 31.24], [-3.9, 3.9, 29.48], [0.77, 1.56, 27.72], [-3.9, 3.9, 25.95], [0.76, 1.55, 24.19], [-3.99, 3.88, 22.46], [1.16, 1.52, 20.36]], "largest_force_eV_per_A": 0.071}, "run_times": ["structure search with the learned potential PET-MAD and D3 (116 atoms): 158 s on 16 vCPUs (Intel Xeon).", "r²SCAN+rVV10 relaxation of a slab in our DFT code, 3 runs (56 to 116 atoms): 61 to 2,425 s each on 16 vCPUs (Intel Xeon).", "r²SCAN+rVV10 single point of a slab in our DFT code (116 atoms): 798 s on 60 vCPUs (Intel Xeon).", "r²SCAN+rVV10 single point of a slab in our DFT code, 2 runs (56 to 60 atoms): 50 to 153 s each on 16 vCPUs (Intel Xeon)."]}